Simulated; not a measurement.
{"material": "ZrNi₂Ga on ZnO(000-1)", "family": "contacts to zinc oxide and gallium oxide", "design": {"semiconductor": "ZnO", "face": "(000-1)", "contact": "ZrNi2Ga"}, "name": "ZrNi₂Ga on ZnO(000-1)", "semiconductor": "ZnO", "semiconductor_face": "(000-1)", "contact": "ZrNi2Ga", "contact_structure": "relaxed from COD 1522464", "contact_space_group": "Fm-3m", "spin": "none, so any magnetic order is left out", "terminating_element": null, "segregated_element": null, "method": "Periodic cells of alternating semiconductor and contact, each with two interfaces and its own orientation of the contact, which takes the strain. The learned potential PET-MAD chose each cell's endings and arrangement. Our DFT code then relaxed all but the semiconductor's middle in r²SCAN (PAW, 480 eV). A barrier joins r²SCAN's Fermi level to the bulk's HSE06 band edges through the electrostatic potential in that middle, with spin–orbit coupling in the valence edge. It is the named face's, and the interface energy is the mean of that face's and the opposite one's. The interface energy is against the bulk semiconductor and the strained contact, whose strain energy is the learned potential's, at the chemical potentials given, which are in the middle of any range that is left free, and against the pure element for any added atoms. That with no reservoir has each cell at the potentials that favour it least, of those that the two crystals allow. A relaxation has settled once its forces are under 0.12 eV/Å and the next step promises under 0.03 eV, or once they are under 0.35 eV/Å and two steps have gained under 0.03 eV.", "check_against_measurements": {"summary": "This method failed its comparison with measurements on such contacts. Against published electron barriers of 28 contacts on ZnO and β-Ga₂O₃, it was 0.57 eV off (root mean square), and 0.28 eV too low on average. The difference between two contacts was 0.75 eV off, which is worse than the 0.25 eV of predicting none, as it makes barriers vary with the metal far more than measured ones do. Compounds and interface energies are unchecked. That comparison came before the search was made to favour stoichiometric faces, and a rerun of most of its cases was still worse than predicting none. The calculated gaps of ZnO and β-Ga₂O₃ are only 2.50 and 4.19 eV, against a measured 3.35 (as quoted in Allen's thesis, University of Canterbury, 2008) and 4.88 (as quoted by Mock et al., Physical Review B 96, 245205, 2017), so hole barriers are probably too low. So these values are this method's, and aren't known to be a real contact's.", "properties": {}}, "notes": ["on this polar face the barrier is rough, as the potential's slope in the semiconductor's middle is followed in a straight line to the face", "every interface is clean and at 0 K; the search lets the outer 3 to 4 Å of each crystal mix, which for a reactive metal can take up most or all of the contact, as that may be only 11 Å thick", "the search is short and can miss the lowest arrangement, and the barriers have no image lowering or band bending", "the k-mesh is shifted to leave out the zone's centre, so states at a band's very edge aren't sampled; a negative barrier means that the Fermi level lies in the band, and its size is rough", "VASP supplied the band edges' small steps from the k-mesh to the true extrema, and the spin–orbit shift", "in choosing the cells, any more or less O than a stoichiometric face has was priced at whichever end of the semiconductor's range of chemical potentials favours it least", "the search could add or remove outer atoms, so the element that meets the contact needn't be the one that usually ends this face"], "caution": "Some of these results are doubtful; see the notes after them.", "electron_barrier_eV": -0.12, "hole_barrier_eV": 2.62, "hse06_band_gap_eV": 2.5, "interface_energy_J_per_m2": -2.31, "interface_energy_with_no_reservoir_J_per_m2": 0.44, "values_are": "means over the cells", "cells_without_a_result": 0, "barrier_standard_error_eV": 0.27, "barrier_standard_error_is": "from the 0.27 eV by which such a contact's cells usually scatter", "chemical_potentials_against_the_elements_eV": {"Zn": -1.64, "O": -1.64, "Zr": -0.72, "Ni": -0.36, "Ga": -0.72}, "cells": [{"contact_face": "(111)", "contact_strains_percent": [-0.1, -0.1], "area_angstrom2": 63.6, "formula": "Ga16Ni32O62Zn54Zr22", "electron_barrier_eV": -0.12, "hole_barrier_eV": 2.62, "interface_energy_J_per_m2": -2.31, "rough_electron_barrier_at_the_opposite_face_eV": -0.49, "depth_of_the_deepest_atom_whose_bonding_differs_from_the_bulks_angstrom": 5.3, "k_mesh": [4, 4, 1], "largest_force_eV_per_angstrom": 0.119, "relaxation_settled": true, "thickest_mixed_layer_angstrom": 1.7, "contact_atoms": 70, "contact_atoms_over_3.6_angstrom_from_the_semiconductors": 41, "structure_from_the_learned_potential": {"lattice_angstrom": [[6.478, 5.61, 0.0], [-8.097, 2.805, 0.0], [1.568, -3.306, 38.717]], "species": ["Ni", "Ga", "Ga", "Ni", "Ni", "Ga", "Ga", "Ni", "Ni", "Ni", "Ni", "Ni", "Zr", "O", "Zr", "Zr", "Zr", "O", "O", "O", "Zr", "O", "O", "O", "O", "Zr", "O", "O", "O", "Zn", "O", "Zn", "Zn", "Zn", "O", "Zn", "Zn", "Zn", "Zn", "Zn", "Zn", "Zn", "Zn", "Zn", "Zn", "O", "O", "O", "O", "O", "O", "O", "Zn", "Zn", "Zn", "Zn", "Zn", "Zn", "Zn", "O", "O", "O", "O", "O", "O", "O", "Zn", "Zn", "Zn", "Zn", "Zn", "Zn", "Zn", "O", "O", "O", "O", "O", "O", "O", "Zn", "Zn", "Zn", "Zn", "Zn", "Zn", "Zn", "O", "O", "O", "O", "O", "O", "O", "Zn", "Zn", "Zn", "Zn", "Zn", "Zn", "Zn", "O", "O", "O", "O", "O", "O", "O", "Zn", "Zn", "Zn", "Zn", "Zn", "Zn", "Zn", "O", "O", "O", "O", "O", "O", "O", "Zn", "Zn", "Zn", "Zn", "Zn", "O", "O", "O", "O", "O", "O", "O", "Zr", "Zr", "Zr", "Zr", "Ni", "Ni", "Ni", "Ni", "Ni", "Ga", "Ga", "Ni", "Ga", "Ni", "Ga", "Ni", "Zr", "Zr", "Zr", "Zr", "Ni", "Ni", "Ni", "Ni", "Ga", "Ga", "Ga", "Ga", "Ni", "Ni", "Ni", "Ni", "Zr", "Zr", "Zr", "Zr", "Ni", "Ni", "Ni", "Ni", "Ga", "Ga", "Ga", "Ga", "Ni", "Ni", "Ni", "Ni", "Zr", "Zr", "Zr", "Zr"], "cartesian_positions_angstrom": [[-8.039, 3.586, -14.397], [0.038, 7.342, -13.872], [4.039, 5.932, -13.988], [-0.794, 5.049, -13.532], [-4.052, 2.241, -13.545], [-3.238, 4.607, -13.531], [0.758, 3.13, -13.525], [-4.941, 6.485, -13.126], [-2.455, 6.966, -13.007], [-5.678, 4.187, -12.848], [1.614, 5.572, -12.858], [-1.647, 2.678, -12.837], [-7.602, 3.139, -11.566], [-1.28, 1.432, -11.345], [-0.948, 5.594, -11.087], [-4.351, 2.915, -11.026], [3.866, 5.484, -11.151], [-2.399, 7.157, -10.946], [-2.362, 4.051, -10.535], [0.278, 7.38, -10.722], [-6.144, 5.803, -10.56], [0.204, 4.154, -9.952], [-4.859, 4.418, -9.754], [-3.285, 1.533, -9.845], [-7.491, 4.366, -9.785], [-1.27, 2.621, -9.618], [3.111, 4.367, -9.698], [6.623, 5.384, -7.427], [-1.531, 2.439, -7.639], [-3.682, 4.588, -8.102], [1.672, 3.055, -7.545], [3.368, 4.149, -7.717], [-1.667, 0.485, -7.362], [-6.535, 3.821, -8.052], [-4.791, 2.998, -7.496], [-1.585, 6.2, -7.722], [2.173, 6.769, -8.046], [0.581, 4.775, -7.968], [-4.826, 2.827, -5.524], [-3.28, 5.605, -5.66], [-1.611, 2.853, -5.621], [-0.009, 5.596, -5.615], [0.088, -0.046, -5.384], [1.599, 2.835, -5.553], [3.159, 5.613, -5.541], [-6.443, 3.781, -4.923], [3.238, 3.747, -4.907], [-3.203, 3.763, -4.943], [-1.643, 6.483, -4.928], [-1.609, 0.938, -4.981], [-0.017, 3.744, -4.93], [1.581, 6.559, -4.919], [-6.478, 3.74, -2.929], [3.239, 3.74, -2.929], [-3.239, 3.74, -2.929], [-1.619, 6.545, -2.929], [-1.619, 0.935, -2.929], [0.0, 3.74, -2.929], [1.619, 6.545, -2.929], [-4.858, 2.805, -2.296], [-3.239, 5.61, -2.296], [-1.619, 2.805, -2.296], [0.0, 5.61, -2.296], [0.0, 0.0, -2.296], [1.619, 2.805, -2.296], [3.239, 5.61, -2.296], [-4.858, 2.805, -0.316], [-3.239, 5.61, -0.316], [-1.619, 2.805, -0.316], [0.0, 5.61, -0.316], [0.0, 0.0, -0.316], [1.619, 2.805, -0.316], [3.239, 5.61, -0.316], [-6.478, 3.74, 0.316], [3.239, 3.74, 0.316], [-3.239, 3.74, 0.316], [-1.619, 6.545, 0.316], [-1.619, 0.935, 0.316], [0.0, 3.74, 0.316], [1.619, 6.545, 0.316], [-6.478, 3.74, 2.296], [3.239, 3.74, 2.296], [-3.239, 3.74, 2.296], [-1.619, 6.545, 2.296], [-1.619, 0.935, 2.296], [0.0, 3.74, 2.296], [1.619, 6.545, 2.296], [-4.858, 2.805, 2.929], [-3.239, 5.61, 2.929], [-1.619, 2.805, 2.929], [0.0, 5.61, 2.929], [0.0, 0.0, 2.929], [1.619, 2.805, 2.929], [3.239, 5.61, 2.929], [-4.837, 2.808, 4.901], [-3.236, 5.61, 4.914], [-1.623, 2.834, 4.878], [-0.005, 5.625, 4.91], [0.041, -0.014, 4.873], [1.615, 2.785, 4.898], [3.179, 5.568, 4.868], [-6.462, 3.726, 5.58], [3.227, 3.719, 5.568], [-3.226, 3.74, 5.604], [-1.624, 6.56, 5.59], [-1.63, 0.921, 5.374], [0.001, 3.743, 5.545], [1.617, 6.557, 5.573], [-0.037, 3.715, 7.493], [-1.763, 0.784, 7.245], [-1.625, 6.66, 7.554], [-3.195, 3.696, 7.568], [3.189, 3.76, 7.538], [1.689, 6.536, 7.545], [-6.483, 3.69, 7.54], [-0.016, 5.621, 8.105], [-3.23, 5.612, 8.15], [-1.594, 2.657, 8.142], [3.253, 5.585, 8.181], [-0.085, 0.129, 8.216], [1.587, 2.771, 8.203], [-4.84, 2.816, 8.275], [-0.976, 1.459, 9.503], [0.216, 5.526, 9.988], [-3.249, 5.78, 10.026], [1.481, 2.646, 10.119], [-4.709, 2.749, 10.209], [-0.122, 3.612, 10.663], [1.708, 6.487, 10.758], [3.101, 3.54, 10.893], [-1.504, 6.191, 10.959], [-3.384, 4.021, 11.126], [-6.31, 3.695, 11.11], [-1.372, 0.436, 11.062], [3.211, 5.484, 11.618], [-1.274, 8.024, 12.011], [-1.443, 4.255, 12.028], [-4.861, 4.861, 12.598], [-0.02, 5.958, 13.59], [-3.254, 3.067, 13.643], [4.098, 4.366, 13.673], [0.85, 1.727, 13.697], [2.472, 6.35, 14.143], [1.617, 4.03, 14.241], [-1.604, 1.224, 14.155], [-1.632, 7.775, 14.498], [-5.651, 2.655, 14.44], [-0.832, 3.574, 14.424], [-2.517, 5.421, 14.509], [-4.943, 5.04, 15.399], [3.972, 4.703, 16.091], [0.037, 5.872, 16.012], [0.63, 1.697, 16.109], [-3.204, 2.965, 16.093], [-5.714, 2.681, 17.096], [-1.659, 1.247, 17.244], [-2.538, 5.445, 17.059], [1.606, 3.991, 17.098], [-1.654, 7.759, 17.874], [2.366, 6.401, 17.993], [-4.896, 4.951, 17.947], [-0.87, 3.583, 17.948], [3.989, 4.475, 18.621], [-0.062, 5.896, 18.51], [0.786, 1.715, 18.702], [-3.284, 3.138, 18.739], [1.561, 4.084, 19.7], [-2.439, 5.503, 19.69], [-1.66, 1.175, 19.735], [-5.767, 2.573, 19.731], [-1.665, 7.753, 20.89], [2.366, 6.364, 20.818], [-4.902, 4.989, 20.685], [-0.871, 3.586, 20.668], [3.988, 4.456, 21.536], [-0.062, 5.878, 21.62], [0.79, 1.712, 21.452], [-3.305, 3.129, 21.424], [1.586, 4.064, 22.304], [-2.477, 5.447, 22.289], [-1.688, 1.198, 22.247], [-5.738, 2.555, 22.347], [-0.898, 3.426, 23.275], [-4.961, 4.864, 23.354], [2.494, 6.453, 23.352], [-1.706, 7.942, 23.42]]}, "structure_relaxed_in_r2scan": {"lattice_angstrom": [[6.478, 5.61, 0.0], [-8.097, 2.805, 0.0], [1.542, -3.313, 38.672]], "species": ["Ni", "Ga", "Ga", "Ni", "Ni", "Ga", "Ga", "Ni", "Ni", "Ni", "Ni", "Ni", "Zr", "O", "Zr", "Zr", "Zr", "O", "O", "O", "Zr", "O", "O", "O", "O", "Zr", "O", "O", "O", "Zn", "O", "Zn", "Zn", "Zn", "O", "Zn", "Zn", "Zn", "Zn", "Zn", "Zn", "Zn", "Zn", "Zn", "Zn", "O", "O", "O", "O", "O", "O", "O", "Zn", "Zn", "Zn", "Zn", "Zn", "Zn", "Zn", "O", "O", "O", "O", "O", "O", "O", "Zn", "Zn", "Zn", "Zn", "Zn", "Zn", "Zn", "O", "O", "O", "O", "O", "O", "O", "Zn", "Zn", "Zn", "Zn", "Zn", "Zn", "Zn", "O", "O", "O", "O", "O", "O", "O", "Zn", "Zn", "Zn", "Zn", "Zn", "Zn", "Zn", "O", "O", "O", "O", "O", "O", "O", "Zn", "Zn", "Zn", "Zn", "Zn", "Zn", "Zn", "O", "O", "O", "O", "O", "O", "O", "Zn", "Zn", "Zn", "Zn", "Zn", "O", "O", "O", "O", "O", "O", "O", "Zr", "Zr", "Zr", "Zr", "Ni", "Ni", "Ni", "Ni", "Ni", "Ga", "Ga", "Ni", "Ga", "Ni", "Ga", "Ni", "Zr", "Zr", "Zr", "Zr", "Ni", "Ni", "Ni", "Ni", "Ga", "Ga", "Ga", "Ga", "Ni", "Ni", "Ni", "Ni", "Zr", "Zr", "Zr", "Zr", "Ni", "Ni", "Ni", "Ni", "Ga", "Ga", "Ga", "Ga", "Ni", "Ni", "Ni", "Ni", "Zr", "Zr", "Zr", "Zr"], "cartesian_positions_angstrom": [[-8.008, 3.556, -14.42], [0.053, 7.32, -13.86], [4.089, 5.947, -13.978], [-0.776, 5.027, -13.462], [-4.043, 2.234, -13.517], [-3.219, 4.601, -13.611], [0.784, 3.119, -13.626], [-4.883, 6.505, -13.21], [-2.408, 7.008, -12.999], [-5.674, 4.245, -12.843], [1.644, 5.542, -12.851], [-1.632, 2.658, -12.883], [-7.552, 3.162, -11.546], [-1.226, 1.488, -11.316], [-0.972, 5.63, -11.027], [-4.32, 3.023, -11.004], [3.882, 5.557, -11.178], [-2.394, 7.2, -10.935], [-2.354, 4.092, -10.53], [0.309, 7.416, -10.666], [-6.143, 5.824, -10.578], [0.22, 4.192, -9.965], [-4.839, 4.506, -9.716], [-3.27, 1.587, -9.861], [-7.483, 4.401, -9.752], [-1.272, 2.658, -9.576], [3.145, 4.398, -9.764], [6.602, 5.349, -7.41], [-1.53, 2.354, -7.623], [-3.829, 4.744, -8.003], [1.613, 3.093, -7.532], [3.007, 4.494, -7.786], [-1.699, 0.419, -7.37], [-6.589, 3.833, -8.051], [-4.846, 3.052, -7.493], [-1.683, 6.164, -7.697], [1.958, 6.851, -8.193], [0.464, 4.914, -8.034], [-4.82, 2.802, -5.543], [-3.304, 5.572, -5.664], [-1.6, 2.842, -5.661], [-0.01, 5.579, -5.607], [0.093, -0.06, -5.398], [1.6, 2.826, -5.574], [3.231, 5.572, -5.477], [-6.437, 3.766, -4.909], [3.234, 3.708, -4.875], [-3.194, 3.72, -4.921], [-1.649, 6.463, -4.923], [-1.579, 0.942, -4.938], [-0.017, 3.736, -4.92], [1.605, 6.522, -4.929], [-6.478, 3.74, -2.929], [3.239, 3.74, -2.929], [-3.239, 3.74, -2.929], [-1.619, 6.545, -2.929], [-1.619, 0.935, -2.929], [0.0, 3.74, -2.929], [1.619, 6.545, -2.929], [-4.858, 2.805, -2.296], [-3.239, 5.61, -2.296], [-1.619, 2.805, -2.296], [0.0, 5.61, -2.296], [0.0, 0.0, -2.296], [1.619, 2.805, -2.296], [3.239, 5.61, -2.296], [-4.858, 2.805, -0.316], [-3.239, 5.61, -0.316], [-1.619, 2.805, -0.316], [0.0, 5.61, -0.316], [0.0, 0.0, -0.316], [1.619, 2.805, -0.316], [3.239, 5.61, -0.316], [-6.478, 3.74, 0.316], [3.239, 3.74, 0.316], [-3.239, 3.74, 0.316], [-1.619, 6.545, 0.316], [-1.619, 0.935, 0.316], [0.0, 3.74, 0.316], [1.619, 6.545, 0.316], [-6.478, 3.74, 2.296], [3.239, 3.74, 2.296], [-3.239, 3.74, 2.296], [-1.619, 6.545, 2.296], [-1.619, 0.935, 2.296], [0.0, 3.74, 2.296], [1.619, 6.545, 2.296], [-4.858, 2.805, 2.929], [-3.239, 5.61, 2.929], [-1.619, 2.805, 2.929], [0.0, 5.61, 2.929], [0.0, 0.0, 2.929], [1.619, 2.805, 2.929], [3.239, 5.61, 2.929], [-4.843, 2.83, 4.91], [-3.229, 5.632, 4.922], [-1.63, 2.837, 4.893], [-0.012, 5.649, 4.92], [0.032, 0.008, 4.886], [1.62, 2.801, 4.905], [3.19, 5.594, 4.886], [-6.467, 3.745, 5.58], [3.231, 3.735, 5.552], [-3.233, 3.763, 5.589], [-1.625, 6.583, 5.602], [-1.628, 0.934, 5.403], [0.001, 3.76, 5.517], [1.614, 6.576, 5.555], [-0.035, 3.755, 7.469], [-1.73, 0.818, 7.31], [-1.627, 6.723, 7.589], [-3.21, 3.752, 7.568], [3.207, 3.793, 7.535], [1.683, 6.574, 7.542], [-6.494, 3.728, 7.555], [-0.02, 5.651, 8.088], [-3.221, 5.657, 8.17], [-1.608, 2.715, 8.088], [3.234, 5.614, 8.147], [-0.076, 0.191, 8.27], [1.592, 2.82, 8.183], [-4.846, 2.849, 8.26], [-0.964, 1.707, 9.59], [0.202, 5.499, 9.966], [-3.25, 5.8, 10.058], [1.562, 2.727, 10.106], [-4.714, 2.765, 10.198], [-0.191, 3.502, 10.598], [1.67, 6.494, 10.758], [3.128, 3.61, 10.945], [-1.446, 6.168, 10.968], [-3.404, 4.04, 11.114], [-6.3, 3.765, 11.096], [-1.375, 0.508, 11.05], [3.211, 5.577, 11.662], [-1.287, 8.063, 11.906], [-1.465, 4.219, 12.043], [-4.875, 4.851, 12.609], [-0.017, 5.856, 13.628], [-3.27, 3.016, 13.603], [4.031, 4.296, 13.699], [0.858, 1.668, 13.717], [2.463, 6.295, 14.087], [1.59, 3.983, 14.361], [-1.618, 1.163, 14.271], [-1.658, 7.706, 14.287], [-5.677, 2.571, 14.41], [-0.829, 3.493, 14.372], [-2.528, 5.366, 14.522], [-4.939, 4.934, 15.339], [3.976, 4.595, 16.13], [-0.03, 5.854, 16.05], [0.661, 1.603, 16.118], [-3.213, 2.928, 16.062], [-5.671, 2.612, 17.083], [-1.659, 1.189, 17.211], [-2.54, 5.376, 17.066], [1.564, 3.963, 17.084], [-1.654, 7.726, 17.958], [2.361, 6.35, 18.0], [-4.915, 4.927, 17.91], [-0.866, 3.546, 17.948], [3.979, 4.467, 18.665], [-0.078, 5.865, 18.615], [0.744, 1.684, 18.717], [-3.298, 3.087, 18.668], [1.579, 4.019, 19.687], [-2.482, 5.433, 19.673], [-1.669, 1.175, 19.712], [-5.726, 2.59, 19.705], [-1.646, 7.724, 20.748], [2.385, 6.332, 20.729], [-4.902, 4.954, 20.722], [-0.833, 3.56, 20.639], [3.995, 4.459, 21.465], [-0.048, 5.868, 21.526], [0.776, 1.684, 21.411], [-3.294, 3.093, 21.386], [1.576, 4.034, 22.286], [-2.454, 5.451, 22.259], [-1.682, 1.208, 22.23], [-5.741, 2.561, 22.315], [-0.886, 3.447, 23.24], [-4.922, 4.883, 23.324], [2.478, 6.404, 23.3], [-1.708, 7.893, 23.33]]}}], "notes_on_the_results": {"notes": ["in cell 1 the two interfaces together hold much more O than the semiconductor's formula gives, as the search could add and remove atoms; a real contact with less O to draw on could have another barrier", "at electron barriers under 0.37 eV the Fermi level is inside r²SCAN's own conduction band, whose electrons may hold the barrier up", "in its cell the two crystals have mixed, so the interface isn't abrupt: the barrier there is that of the mixed layer found, and not of the contact's own crystal and face, and the interface energy includes the heat of that reaction, as far as this thin cell and short search let it go", "the search could add or remove atoms at the chemical potentials given, as if from a reservoir, and the interface energy includes what that gained; had the two crystals been their only source, with pure elements left over, the same cells would give 0.44 J/m², or less if those elements reacted in turn"]}, "run_times": ["structure search with the learned potential PET-MAD (186 atoms): 766 s on 16 vCPUs (AMD EPYC).", "r²SCAN relaxation in our DFT code (186 atoms): 468 s on 16 vCPUs (AMD EPYC).", "r²SCAN single point in our DFT code (186 atoms): 1,254 s on 16 vCPUs (AMD EPYC)."]}